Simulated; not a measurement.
{"formula": "Ca3Pd4Ga2", "space_group": "C2/m", "property": "Bader charges", "method": {"name": "r²SCAN, with Bader's analysis of the density", "program": "our DFT code", "known_error": "In our tests on over 100 crystals, our DFT code's and VASP's mean charges of an element differed by 0.01 e in the median, and by about 0.3 e at most, in perchlorates, where our DFT code's match a calculation with all the electrons."}, "notes": ["Sites are numbered by element in the order of the structure's list, and are given only where an element's atoms differ by 0.05 e or more.", "A Bader charge is not an oxidation state: in a salt it's usually smaller, and in an alloy it also counts how the atoms share the space.", "Our own script averages the atoms' charges, and gives any maximum of the density on a bond between two like atoms of a non-metal or metalloid to those atoms.", "Electrons between the atoms, as in an electride, count as an atom's unless the density has a maximum there."], "structure": {"cell": {"a": 10.435, "b": 4.277, "c": 8.609, "beta": 100.23}, "sites": [["Ca", "2a", 0, 0, 0], ["Ca", "4i", 0.3801, 0, 0.6159], ["Pd", "4i", 0.0936, 0, 0.6372], ["Pd", "4i", 0.276, 0, 0.913], ["Ga", "4i", 0.3136, 0, 0.2203]], "relaxed_in": "r²SCAN", "starting_structure": "a calculated one from the Open Quantum Materials Database"}, "values": {"mean_charges_e": {"Ca": 1.39, "Pd": -1.04, "Ga": 0.0}, "charges_of_unlike_sites_e": {"Ca1": 1.43, "Ca2": 1.37, "Pd1": -1.14, "Pd2": -0.94}, "mean_basin_volumes_Å3": {"Ca": 14.7, "Pd": 26.0, "Ga": 20.5}}, "ground_state": {"method": "r²SCAN", "program": "our DFT code", "energy_above_hull_meV_per_atom": 40, "magnetic_order": "none"}, "run_times": {"this_property": ["Our DFT code, r²SCAN single point with Bader charges (9 atoms, 480 k-points): 15 s on 16 vCPUs (AMD EPYC)."]}}